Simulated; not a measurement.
{"formula": "C12H13F3N2O5", "space_group": "P1", "property": "band gap under pressure", "method": {"name": "r²SCAN+rVV10, from cells of slightly less and more volume with the shape and atoms relaxed, at 0 K", "program": "dft", "known_error": "In our tests of r²SCAN on nine mostly stiff crystals without moments, the gap's dE/d ln V was on average 1.0 eV from the measured one and its dE/dP 7 meV per GPa, though a soft crystal's error per GPa can be many times that."}, "notes": ["Its molecules, chains or layers are only weakly bound to one another, so the modulus, and any slope per GPa, is rough.", "The remaining notes are on the crystal's structure and ground state.", "In a crystal of molecules, the gap in r²SCAN+rVV10 was typically 35 to 45% narrower than by G₀W₀ in our tests."], "caution": "Some of these results are doubtful; see the notes after them.", "values": {"gap_slope_with_pressure_meV_per_GPa": null, "gap_slope_with_log_volume_eV": null, "least_direct_gap_slope_with_log_volume_eV": null, "hydrostatic_bulk_modulus_GPa": 15.4}, "structure": {"cell": {"a": 4.838, "b": 6.191, "c": 11.239, "alpha": 76.39, "beta": 81.12, "gamma": 75.93}, "sites": [["C", "1a", 0, 0, 0], ["C", "1a", 0.0069, 0.0767, 0.8733], ["C", "1a", 0.0269, 0.9872, 0.581], ["C", "1a", 0.1116, 0.0725, 0.0862], ["C", "1a", 0.1254, 0.2503, 0.7955], ["C", "1a", 0.2642, 0.2442, 0.0632], ["C", "1a", 0.2846, 0.3955, 0.8313], ["C", "1a", 0.3361, 0.3842, 0.9531], ["C", "1a", 0.4973, 0.4603, 0.3674], ["C", "1a", 0.6567, 0.6075, 0.2604], ["C", "1a", 0.8017, 0.8436, 0.607], ["C", "1a", 0.9087, 0.221, 0.6162], ["H", "1a", -0.0316, 0.0925, 0.3974], ["H", "1a", 0.0782, -0.0154, 0.181], ["H", "1a", 0.2031, 0.8906, 0.6345], ["H", "1a", 0.2166, 0.8471, 0.4306], ["H", "1a", 0.2016, 0.4209, 0.6213], ["H", "1a", 0.302, 0.0989, 0.427], ["H", "1a", 0.3402, 0.2732, 0.1429], ["H", "1a", 0.4561, 0.5081, 0.9588], ["H", "1a", 0.572, 0.6877, 0.7399], ["H", "1a", 0.7103, 0.2165, 0.6765], ["H", "1a", 0.8555, 0.3506, 0.534], ["H", "1a", 0.89, 0.8612, 0.0356], ["H", "1a", 0.9037, 0.9852, 0.8284], ["O", "1a", 0.3063, 0.5608, 0.4344], ["O", "1a", 0.3776, 0.5379, 0.7424], ["O", "1a", 0.5797, 0.2506, 0.3717], ["O", "1a", 0.7113, 0.7978, 0.725], ["O", "1a", 0.72, 0.7806, 0.5267], ["N", "1a", 0.1017, 0.2987, 0.6739], ["N", "1a", 0.1369, 1.0101, 0.4491], ["F", "1a", 0.5847, 0.594, 0.1512], ["F", "1a", 0.5964, 0.8282, 0.2655], ["F", "1a", 0.9426, 0.5337, 0.2582]], "relaxed_in": "r²SCAN+rVV10", "starting_structure": "a measured one from the Crystallography Open Database"}, "ground_state": {"method": "r²SCAN+rVV10", "program": "dft", "energy_above_hull_meV_per_atom": 242, "band_gap_eV": 2.61, "magnetic_order": "none"}, "notes_on_the_results": {"notes": ["With 2% less and more volume (steps of 0.02 in ln V), and the shape and atoms relaxed, the pressure changes by +0.33 and −0.28 GPa, which is a bulk modulus of 15.4 GPa. Each 1% of volume changes a by 0.22%, b by 0.13% and c by 0.62%, and the angles too.", "The r²SCAN+rVV10 gap changes by −79 meV when squeezed and by +69 meV when stretched. Those make no single slope. The squeezed side alone gives a dE/d ln V of 3.95 eV and the stretched side 3.47, and neither counts as a result.", "The least direct gap changes by −87 meV when squeezed and by +65 meV when stretched. Those make no single slope. The squeezed side alone gives a dE/d ln V of 4.36 eV and the stretched side 3.27, and neither counts as a result.", "The remaining notes are on the crystal's structure and ground state.", "Its volume ends 8% smaller than in the measured structure from which it began. The calculation leaves out thermal and zero-point expansion."]}, "run_times": {"this_property": ["r²SCAN+rVV10 relaxation in a fixed cell, 11 runs (35 atoms, 144 k-points): from 32 s (1 step) to 2.6 min (8 steps) on 16 vCPUs (Intel Xeon), summing to 19 min.", "r²SCAN+rVV10 single point with band energies, 3 runs (35 atoms, 30 k-points, bands at 58 k-points): 11 to 18 s each on 16 vCPUs, summing to 45 s.", "Together these used 5.1 vCPU-hours."]}}